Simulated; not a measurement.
{"formula": "HoMn2Si2", "space_group": "I4/mmm", "property": "Bader charges", "method": {"name": "r²SCAN, with Bader's analysis of the density", "program": "our DFT code", "known_error": "In our tests on ten compounds of lanthanides with 4f in the core, our DFT code's charge on the lanthanide was 0.03 to 0.08 e higher than VASP's, and no other element's differed by more."}, "notes": ["A Bader charge is not an oxidation state: in a salt it's usually smaller, and in an alloy it also counts how the atoms share the space.", "Our own script averages the atoms' charges, and gives any maximum of the density on a bond between two like atoms of a non-metal or metalloid to those atoms.", "Electrons between the atoms, as in an electride, count as an atom's unless the density has a maximum there.", "The remaining notes are on the crystal's structure and ground state.", "Ho is calculated as trivalent, with its 4f electrons held in the core, so their moment and levels are left out. Its PAW file is pslibrary's, regenerated with an added f projector that was set by agreement with VASP.", "r²SCAN can give a metal moments that are too large, or that the real one lacks, and can choose the wrong order."], "values": {"mean_charges_e": {"Ho": 1.59, "Mn": 0.13, "Si": -0.93}, "mean_basin_volumes_Å3": {"Ho": 15.3, "Mn": 13.0, "Si": 18.3}}, "structure": {"cell": {"a": 3.865, "c": 10.444}, "sites": [["Ho", "2a", 0, 0, 0], ["Mn", "4d", 0, 0.5, 0.25], ["Si", "4e", 0, 0, 0.3829]], "relaxed_in": "r²SCAN", "starting_structure": "a measured one from the Crystallography Open Database"}, "ground_state": {"method": "r²SCAN", "program": "our DFT code", "energy_above_hull_meV_per_atom": 0, "magnetic_order_without_4f_moments": "antiferromagnetic"}, "run_times": {"this_property": ["Our DFT code, r²SCAN single point with Bader charges (10 atoms, 588 k-points, spin-polarised): 15 s on 16 vCPUs (AMD EPYC)."]}}